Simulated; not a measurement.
{"material": "amorphous In₅₁Zn₂₂Sn₁₈Hf₉ oxide", "family": "amorphous oxide semiconductors", "design": {"base": "In", "second": "Sn", "second_percent": 18, "third": "Hf", "third_percent": 9, "fourth": "Zn", "fourth_percent": 22}, "nominal_atomic_percent": {"Hf": 3.56, "In": 20.2, "O": 60.4, "Sn": 7.13, "Zn": 8.71}, "method": "One cell of this glass, which learned potentials quenched from the melt and DFT then relaxed. One cell's values scatter about the glass's. Springs kept the hot anions from pairing. So fast a quench leaves more disorder than a real glass has, and the composition may really crystallise or unmix. VASP then calculated the cells in r²SCAN+rVV10 at one k-point, without spin. A cell counts as relaxed if no force is over 0.15 eV/Å. A learned potential proposes how the ions follow a strain or a field, and directions in which it slides are pinned. That can leave one cell's modulus a fifth too high. The moduli are Voigt's averages, an upper bound. Neighbours are counted within 1.32 times the cation's usual distance to its three nearest anions, and their means are over the cations. The mean bond length averages each kind of bond's median. The formation energy is from the elements' crystals and molecules, whose runs had their own cutoff and k-meshes, with no correction. The electrons' responses are plain r²SCAN's. ε∞ is from our DFT code, by perturbation theory on a 3×3×3 mesh, with the cells as VASP had relaxed them. The ions' part of κ is VASP's, with Born charges from a finite field at one k-point. The spectrum is VASP's, of independent electrons on a 3×3×3 mesh, with the empty bands raised by HSE06's shift. Tauc's line is fitted where α is 30,000 to 200,000 per cm, and no gap is given where it ends well below the cells' lowest transitions. The index is at 633 nm, from our DFT code's ε∞, with that spectrum's dispersion.", "check_against_measurements": {"summary": "Against measurements on dense films and bulk glasses of oxides and oxynitrides, this method's mean error, and its root-mean-square error in a change, were: density 1% low and 5% (45 cases); Young's modulus 18% low and 21% (29 cases); index 1% high and 3% (34 cases); dielectric constant κ 3% low and 37% (76 cases); Tauc gap 13% low and 23% (31 cases, and 1 with no value). Over amorphous materials of all sorts, they were 1% high and 2% for 50 bond lengths, and 1% high and 13% for 53 coordination numbers. No formation energy or thermal conductivity was compared. Those cases had ε∞ from VASP's finite field at one k-point, so the index and κ with our DFT code's ε∞ haven't been compared with measurements.", "properties": {"density": {"bar": "met", "least_change_taken_as_resolved": "12%"}, "Young's modulus": {"bar": "missed, with an error in a change of 21% (23% among films), against a bar of 11% and 64% for predicting no change", "least_change_taken_as_resolved": "26%"}, "refractive index": {"bar": "missed, with an error in a change of 4.1% among films, against a bar of 3.5% and 19% for predicting no change", "least_change_taken_as_resolved": "7%"}, "dielectric constant κ": {"bar": "missed, with an error in a change of 37% (45% among films), against a bar of 15% and 90% for predicting no change", "least_change_taken_as_resolved": "57%"}, "mean bond length": {"bar": "missed, with an error in a change of 2.7% among films, against a bar of 2% and 22% for predicting no change", "least_change_taken_as_resolved": "4%"}, "mean coordination number": {"bar": "missed, with an error in a change of 13% (15% among films), against a bar of 10% and 69% for predicting no change", "least_change_taken_as_resolved": "17%"}}}, "atoms_in_the_cell": {"Hf": 4, "In": 20, "O": 60, "Sn": 7, "Zn": 8}, "density_g_per_cm3": 7.0, "youngs_modulus_gpa": 117.033, "mean_coordination": 5.538, "mean_bond_length_angstrom": 2.114, "formation_energy_ev_per_atom": -1.979, "static_dielectric_constant": 17.469, "refractive_index": 2.148, "bulk_modulus_gpa": 112.469, "shear_modulus_gpa": 44.111, "electronic_dielectric_constant": 4.392, "hse06_gap_between_levels_at_gamma_ev": 2.498, "failures": [], "structure_from_the_learned_potential": {"cubic_cell_side_angstrom": 10.819, "positions_angstrom": {"Hf": [[4.845, 5.837, 9.583], [3.355, 10.385, 4.965], [9.147, 3.302, 6.58], [7.86, 9.081, 5.705]], "In": [[0.163, 2.757, 1.89], [4.282, 2.243, 2.909], [6.146, 1.462, 5.453], [5.878, 9.639, 2.786], [10.481, 8.76, 10.205], [2.42, 0.211, 1.52], [10.402, 10.56, 6.857], [3.841, 1.802, 7.473], [7.538, 2.651, 1.128], [5.399, 10.774, 10.634], [9.455, 4.832, 10.592], [1.367, 2.421, 5.371], [4.62, 5.401, 2.273], [7.257, 7.225, 0.455], [0.149, 9.55, 3.395], [2.073, 7.818, 8.197], [2.496, 7.531, 3.662], [10.647, 7.277, 6.108], [6.871, 3.128, 8.923], [4.58, 4.595, 5.8]], "O": [[8.022, 6.083, 2.367], [8.62, 7.289, 6.525], [1.271, 7.394, 10.24], [6.169, 3.848, 2.644], [4.583, 2.796, 4.841], [2.864, 3.706, 6.649], [1.711, 9.943, 10.557], [9.864, 8.794, 1.79], [7.674, 0.12, 4.836], [9.618, 2.641, 0.28], [3.841, 7.799, 9.449], [8.397, 10.154, 7.319], [0.363, 4.58, 9.621], [6.891, 1.398, 10.237], [0.192, 8.695, 7.857], [2.858, 5.067, 9.822], [2.376, 0.883, 6.264], [9.247, 6.99, 10.692], [10.792, 5.146, 1.578], [9.378, 4.863, 5.023], [6.508, 5.572, 5.247], [2.576, 0.898, 3.501], [5.353, 6.439, 0.674], [4.968, 10.786, 6.365], [8.64, 2.106, 8.146], [7.734, 2.817, 5.054], [0.386, 0.853, 8.345], [2.517, 2.531, 8.979], [7.613, 0.85, 2.234], [6.127, 8.126, 6.639], [7.502, 4.293, 10.627], [4.015, 6.008, 4.22], [7.994, 4.598, 7.667], [1.683, 9.264, 4.814], [3.388, 3.837, 1.775], [5.037, 3.809, 9.894], [10.419, 0.699, 2.762], [4.197, 9.633, 1.134], [1.089, 3.449, 3.652], [10.118, 1.535, 5.507], [9.87, 9.209, 5.191], [2.83, 6.63, 1.658], [6.905, 9.236, 1.019], [8.95, 3.2, 2.8], [4.247, 8.725, 3.997], [6.988, 8.383, 4.004], [1.654, 1.983, 0.645], [1.84, 9.038, 2.17], [6.681, 6.695, 9.219], [5.717, 2.602, 7.252], [0.51, 6.889, 4.11], [0.257, 3.573, 6.87], [5.046, 5.649, 7.541], [3.938, 0.145, 8.929], [6.311, 9.64, 9.142], [9.328, 10.47, 10.267], [1.389, 6.179, 7.144], [5.095, 0.452, 3.755], [3.272, 8.852, 6.851], [4.285, 1.47, 0.872]], "Sn": [[2.825, 8.29, 0.463], [1.617, 4.364, 8.128], [3.328, 3.062, 10.74], [7.744, 4.659, 3.798], [8.846, 1.394, 3.838], [4.894, 9.351, 7.84], [7.037, 6.303, 7.255]], "Zn": [[1.435, 5.616, 0.341], [9.755, 6.881, 2.008], [5.492, 7.366, 4.777], [10.015, 1.57, 9.605], [8.608, 10.271, 1.258], [0.113, 5.043, 3.816], [1.993, 0.461, 9.196], [7.867, 0.061, 8.97]]}}, "structure_relaxed_by_dft": {"cubic_cell_side_angstrom": 10.81, "positions_angstrom": {"Hf": [[4.833, 5.835, 9.573], [3.354, 10.363, 4.98], [9.142, 3.297, 6.568], [7.849, 9.075, 5.698]], "In": [[0.162, 2.751, 1.877], [4.268, 2.246, 2.919], [6.144, 1.457, 5.459], [5.886, 9.647, 2.795], [10.472, 8.754, 10.187], [2.418, 0.204, 1.526], [10.398, 10.544, 6.847], [3.842, 1.809, 7.48], [7.526, 2.654, 1.128], [5.408, 10.755, 10.638], [9.439, 4.837, 10.577], [1.373, 2.416, 5.367], [4.627, 5.399, 2.266], [7.25, 7.252, 0.427], [0.149, 9.54, 3.394], [2.063, 7.825, 8.184], [2.493, 7.516, 3.656], [10.629, 7.243, 6.086], [6.87, 3.124, 8.92], [4.57, 4.599, 5.794]], "O": [[8.011, 6.076, 2.357], [8.615, 7.284, 6.524], [1.271, 7.387, 10.23], [6.16, 3.844, 2.643], [4.58, 2.794, 4.851], [2.863, 3.705, 6.646], [1.707, 9.932, 10.548], [9.859, 8.795, 1.783], [7.663, 0.111, 4.819], [9.603, 2.643, 0.281], [3.845, 7.798, 9.428], [8.383, 10.16, 7.301], [0.362, 4.584, 9.616], [6.883, 1.399, 10.239], [0.174, 8.683, 7.86], [2.859, 5.075, 9.797], [2.386, 0.882, 6.27], [9.239, 6.993, 10.668], [10.78, 5.136, 1.582], [9.376, 4.869, 5.024], [6.502, 5.563, 5.245], [2.562, 0.888, 3.512], [5.355, 6.441, 0.666], [4.976, 10.76, 6.364], [8.634, 2.105, 8.138], [7.728, 2.812, 5.051], [0.39, 0.856, 8.326], [2.508, 2.53, 8.975], [7.592, 0.858, 2.241], [6.125, 8.117, 6.633], [7.485, 4.296, 10.62], [4.001, 5.996, 4.216], [7.995, 4.593, 7.663], [1.672, 9.248, 4.826], [3.384, 3.839, 1.771], [5.028, 3.801, 9.881], [10.399, 0.695, 2.744], [4.197, 9.616, 1.136], [1.084, 3.427, 3.642], [10.111, 1.531, 5.494], [9.856, 9.179, 5.179], [2.834, 6.618, 1.65], [6.902, 9.25, 1.019], [8.942, 3.204, 2.8], [4.239, 8.718, 3.988], [6.981, 8.367, 3.997], [1.656, 1.975, 0.646], [1.837, 9.021, 2.171], [6.679, 6.695, 9.207], [5.723, 2.589, 7.255], [0.508, 6.875, 4.089], [0.262, 3.558, 6.872], [5.046, 5.643, 7.539], [3.943, 0.143, 8.932], [6.317, 9.616, 9.149], [9.327, 10.467, 10.254], [1.381, 6.176, 7.14], [5.079, 0.454, 3.766], [3.276, 8.844, 6.835], [4.289, 1.467, 0.881]], "Sn": [[2.822, 8.282, 0.459], [1.618, 4.364, 8.124], [3.33, 3.049, 10.733], [7.736, 4.667, 3.795], [8.835, 1.398, 3.834], [4.892, 9.334, 7.849], [7.036, 6.297, 7.25]], "Zn": [[1.437, 5.614, 0.346], [9.743, 6.884, 2.01], [5.475, 7.359, 4.777], [10.017, 1.571, 9.598], [8.616, 10.289, 1.258], [0.112, 5.031, 3.777], [1.989, 0.461, 9.188], [7.857, 0.073, 8.959]]}}, "run_times": ["r²SCAN response to a field in our DFT code, 4 runs (98 to 101 atoms): 32 to 39 s each on one H100."]}